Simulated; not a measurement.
{"formula": "LaAu3Sc4O12", "space_group": "Im-3", "property": "Mössbauer parameters", "of": {"nucleus": "197Au"}, "method": {"name": "r²SCAN", "program": "dft", "known_error": "Those of linear gold(I) were 11 to 38% too small, and those of square-planar gold(III) up to 1.9 mm/s off, most of all where the measured one is near zero."}, "notes": ["Spin–orbit coupling is left out, which can move the gradients at and beside Au. In our tests it moved some heavy elements' by next to nothing, and Bi's in Bi₂Se₃ by over half.", "Where the asymmetry is near 1, the signs and Vzz's axis say little.", "The remaining notes are on the crystal's structure and ground state.", "In our tests on compounds of Rh, Ir, Pd, Pt or Au with oxygen or a halogen, the gap in r²SCAN was typically 30 to 50% narrower than HSE06's, which may itself be too wide."], "values": {"sites": {"Au": {"isomer_shift_mm_per_s": null, "quadrupole_splitting_mm_per_s": 0.98, "Vzz_1e21_V_per_m2": 8.01, "asymmetry": 0.99}}}, "structure": {"cell": {"a": 7.845}, "sites": [["La", "2a", 0, 0, 0], ["Au", "6b", 0, 0.5, 0.5], ["Sc", "8c", 0.25, 0.25, 0.25], ["O", "24g", 0, 0.1654, 0.3018]], "relaxed_in": "r²SCAN", "starting_structure": "a calculated one from the Alexandria database"}, "ground_state": {"method": "r²SCAN", "program": "dft", "energy_above_hull_meV_per_atom": 0, "magnetic_order": "none"}, "notes_on_the_results": {"notes": ["The parameters are for atoms at rest. Velocities are for the γ ray of 77.3 keV. The splitting has the sign of eQVzz, for the ground level's tabulated quadrupole moment Q of +547 mb (Stone, IAEA, INDC(NDS)-0833, 2021).", "At Au the isomer shift comes out as +0.72 mm/s.", "At Au the asymmetry is so near 1 that the quadrupole splitting and Vzz have no sign.", "By Löwdin's projections in the DFT code, Au's d orbitals hold 9.02 electrons, and dxy + dx²−y² − (dxz + dyz)/2 − dz² is +0.31, with z along the axis of Vzz. These counts move charge from anions to cations, so they compare only between sites with like neighbours, and to about 0.03 electron. A positive imbalance makes Vzz more positive, but uneven p orbitals, which aren't counted, often outweigh it.", "The isomer shift is against a source in Pt, from the density at the nucleus by a straight line that is fitted to the measured shifts of 12 sites. It misses those by nearly a fifth of their range, so the shift isn't given as a value."]}, "run_times": {"this_property": ["r²SCAN single point with electric field gradients (20 atoms, 6×6×6 k-mesh): 32 s on 4 vCPUs (Intel Xeon).", "r²SCAN single point (20 atoms, 6×6×6 k-mesh): 15 s on 4 vCPUs (AMD EPYC).", "Together these used 3.1 vCPU-minutes."]}}